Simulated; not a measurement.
{"formula": "Sn2O(SO4)", "space_group": "P-42_1c", "property": "point defect", "of": {"defect": "O vacancy", "site": ["O", "8e", 0.1583, 0.7151, 0.0055]}, "method": {"name": "DD-RSH-CAM supercell at one k-point, with the atoms held where r²SCAN left them after a search in PBEsol, and corrected for its size", "program": "VASP 6.6.1, with our DFT code for the band gap and the permittivities, and pydefect 0.10.1 for the correction", "known_error": "Seven anion vacancies' levels were 0.2 eV from measured ones on average."}, "notes": ["Charges from +2 to −4 were calculated, in a supercell of 128 atoms whose images lie 14.2 Å apart. There, at one mean-value k-point, away from Γ, VASP relaxed 17 defect structures with PBEsol, and then, with r²SCAN, the best at each charge that the defect held. A relaxation stops, often at its first step in the second functional, once it is predicted to gain under 4 meV more in the first or 8 meV in the second, and that gain is counted. One that runs out of steps may have up to 50 meV left. The size correction (after Kumagai and Oba) uses a static permittivity of 15.7 to 17.3 by axis. Of two sites it is on the one that is lowest at a charge of +2, by 0.14 eV in PBEsol. Its other charges were started only there, and on another site its levels may differ. Of the five sites that O has, only three were calculated.", "VASP then ran DD-RSH-CAM on seven of the defect's structures and on the perfect cell, with the atoms held. Those are the states that were stable in r²SCAN or might become so, and the hybrid hasn't tested any other charge. The valence-band top is the perfect cell's highest level, moved by r²SCAN's step from its k-point to the true top, and the gap of 5.8 eV is DD-RSH-CAM's by our DFT code. These values leave out spin–orbit coupling, which narrows the ground state's gap by 0.02 eV. DD-RSH-CAM's share of exact exchange falls from 100% at short range to 28% at long range, which is the inverse of the crystal's electronic permittivity, and is half way between at 0.4 Å.", "The remaining notes are on the crystal's structure and ground state.", "The gap in r²SCAN is typically 20 to 30% too narrow, by our tests."], "caution": "Some of these results are doubtful; see the notes after them.", "values": {"host_band_gap_eV": 5.82, "stable_charges": [2, 0], "further_charges_may_be_stable": true, "transition_levels": [{"charges": "+2/0", "above_valence_band_eV": 1.39, "below_conduction_band_eV": 4.43}]}, "structure": {"cell": {"a": 10.979, "c": 8.974}, "sites": [["Sn", "8e", 0.005, 0.1618, 0.1337], ["Sn", "8e", 0.0154, 0.2896, 0.757], ["S", "8e", 0.2072, 0.7925, 0.5078], ["O", "8e", 0.0169, 0.1266, 0.8881], ["O", "8e", 0.102, 0.8322, 0.5989], ["O", "8e", 0.1521, 0.321, 0.438], ["O", "8e", 0.1583, 0.7151, 0.0055], ["O", "8e", 0.1653, 0.1871, 0.65]], "relaxed_in": "r²SCAN", "starting_structure": "a calculated one from the Materials Project"}, "ground_state": {"method": "r²SCAN", "program": "our DFT code", "energy_above_hull_meV_per_atom": 164, "magnetic_order": "none"}, "notes_on_the_results": {"notes": ["From another starting structure this defect rearranged the whole cell, so a lower form exists, its energies are upper limits, and its levels may be wrong.", "The study in r²SCAN has these doubts. A charge more negative than −2 would be unusual for this defect, and isn't counted. Whether a charge more negative than 0 is stable isn't known, since that turns on an energy that this method can't give. The hybrid ran only on its structures, so a level beside a charge of −3 isn't settled here either.", "As the Fermi level rises through the gap, the defect's charge seems to go from +2 to 0, then −3, then −4. (+2/0) lies 1.39 eV above the valence-band top and 4.43 eV below the conduction-band bottom. It takes more than one electron at once (negative U), and there the charge +1 lies 0.42 eV higher. (0/−3) isn't settled, and came out 4.51 eV above the valence-band top and 1.30 eV below the conduction-band bottom. It takes more than one electron at once (negative U), and there the charge −1 lies 0.35 eV higher and −2 lies 0.27 eV higher. (−3/−4) isn't settled, and came out 4.78 eV above the valence-band top and 1.03 eV below the conduction-band bottom.", "Counting from the valence-band top, the study from r²SCAN's energies, in HSE06's gap of 4.6 eV, has (+2/0) at 0.75 eV; (0/−3) at 3.76 eV; (−3/−4) at 3.91 eV. That puts (+2/0) 3.85 eV, (0/−3) 0.83 eV and (−3/−4) 0.68 eV below HSE06's conduction-band bottom. Not all of that study's levels are settled.", "At a charge of +2, one O atom nearby moves 1.3 Å away from the site, and then has 1 S at 1.63 Å and 1 Sn at 2.03 Å, while one other O atom moves 0.7 Å. At a charge of 0, its nearest S (at first 1.48 Å away) moves about 0.2 Å inwards. At a charge of −3, with one unpaired electron and 64% of the atoms' spin on one Sn, one Sn atom nearby moves 2.0 Å towards the site, and then has 1 S at 2.61 Å, 3 Sn at 2.95 to 3.42 Å and 1 O at 2.97 Å. At a charge of −4, one Sn atom nearby moves 2.2 Å, into the empty site, and then has 1 S at 2.57 Å, 3 Sn at 2.95 to 3.26 Å and 1 O at 3.04 Å.", "At a charge of −1, DD-RSH-CAM leaves a force of 2.7 eV/Å, net of any in the perfect cell, on an atom of a localised state that misses being stable by 0.35 eV, so that state might gain up to some tenths of an eV by relaxing.", "It didn't settle on every site, so a lower one may have been missed. At a charge of −3 or −4 the defect has more electrons than its kind usually holds. The extra electrons may be trapped on the host's atoms beside it, and no run shows whether they would be lower if trapped far away. Not every starting structure settled in the search for a distortion that traps an electron at a charge of +2, so a lower state at a charge of +1 may have been missed.", "At a charge of −4 it has in effect become Sn on O's site beside a vacancy of Sn. No barrier to that change was calculated, so a plain vacancy may persist, with other levels. Only the nearest neighbours are listed, so longer bonds may be left out.", "In the study in r²SCAN, the last hole at a charge of +2 is bound hardly more deeply, if at all, than one that traps itself in the perfect crystal, which gains 1.01 eV with its self-interaction avoided. So it may belong or pass to the host, and that charge may not be stable. In our tests on nine oxides of Zn, Cd or main-group metals, DD-RSH-CAM's gap was always wider than the measured one, by 0.7 eV on average. So this gap may be too wide, and levels may lie nearer one edge or both than is given.", "The remaining notes are on the crystal's structure and ground state.", "Learned potentials relaxed some other structures of this formula and put them higher, and DFT didn't calculate them, so one may still be lower."]}, "run_times": {"this_property": ["Our DFT code, r²SCAN DFPT permittivity and Born charges with their ground state (64 atoms, 3×3×3 k-mesh, further k-points of its own for the field's response): 64 s on 16 vCPUs (Intel Xeon).", "Our DFT code, RPA@r²SCAN dielectric matrix at one q-point with its ground state (64 atoms, 1 k-point, 4,513 empty bands, 100 eV screening cutoff): 10 min on 16 vCPUs (Intel Xeon).", "Our DFT code, DD-RSH-CAM single point (64 atoms, 4 k-points): 4.6 min on 32 vCPUs (Intel Xeon).", "Our DFT code, r²SCAN single point, 2 runs (64 atoms): 30 s (3×3×3 k-mesh) and 2.2 min (54 k-points) on 4 vCPUs (Intel Xeon).", "Our DFT code, HSE06 single point (64 atoms, 4 k-points): 5.3 min on 32 vCPUs (Intel Xeon).", "Our DFT code, r²SCAN single point with band energies (64 atoms, 16 k-points, bands at 4 k-points): 25 s on 16 vCPUs (Intel Xeon).", "Our DFT code, r²SCAN DFPT Γ-point phonons, permittivity and Born charges with their ground state (64 atoms, 3×3×3 k-mesh, further k-points of its own for the field's response): 9.2 min on 16 vCPUs (AMD EPYC).", "pydefect, finite-size charge corrections, 34 runs: 2 to 4 s each on 4 vCPUs, summing to 87 s.", "Its runs, timed or not, include those on the perfect crystal, and the semilocal search for the defect's structures."]}}